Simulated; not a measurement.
{"formula": "NiAuIn2", "space_group": "P-3m1", "property": "Bader charges", "method": {"name": "r²SCAN, with Bader's analysis of the density", "program": "our DFT code", "known_error": "In our tests on over 100 crystals, our DFT code's and VASP's mean charges of an element differed by 0.01 e in the median, and by about 0.3 e at most, in perchlorates, where our DFT code's match a calculation with all the electrons."}, "notes": ["A Bader charge is not an oxidation state: in a salt it's usually smaller, and in an alloy it also counts how the atoms share the space.", "Our own script averages the atoms' charges, and gives any maximum of the density on a bond between two like atoms of a non-metal or metalloid to those atoms.", "Electrons between the atoms, as in an electride, count as an atom's unless the density has a maximum there.", "The values leave out spin–orbit coupling."], "values": {"mean_charges_e": {"Ni": -0.33, "Au": -0.83, "In": 0.58}, "mean_basin_volumes_Å3": {"Ni": 14.5, "Au": 24.8, "In": 19.7}}, "structure": {"cell": {"a": 4.176, "c": 5.209}, "sites": [["Ni", "1a", 0, 0, 0], ["Au", "1b", 0, 0, 0.5], ["In", "2d", "1/3", "2/3", 0.21]], "relaxed_in": "r²SCAN", "starting_structure": "a calculated one, made by putting other elements into a structure from the Materials Project or the Crystallography Open Database and relaxing it with the learned potential PET-OMat"}, "ground_state": {"method": "r²SCAN", "program": "our DFT code", "energy_above_hull_meV_per_atom": 31, "magnetic_order": "none"}, "run_times": {"this_property": ["Our DFT code, r²SCAN single point with Bader charges (4 atoms, 3,159 k-points): 28 s on 4 vCPUs (AMD EPYC)."]}}